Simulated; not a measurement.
{"formula": "NaTm(SO4)2", "space_group": "P2_1/m", "property": "phonon spectrum", "method": {"name": "harmonic phonons by finite displacements in r²SCAN", "program": "Our DFT code for the forces and phonopy 4.13 for the interpolation, with our own scripts for the force constants and sums", "known_error": "In our tests of r²SCAN on insulators without moments, the highest optical frequency at Γ, without any longitudinal shift, was typically 1.3% from the measured one (91 crystals) and the entropy at 298 K 1.2% (62), with nine in ten within about 6 and 4%, but one soft polar mode was 30% too low."}, "notes": ["The force constants are from frozen waves at 12 distinct wavevectors, on a superlattice that is at least 13 Å across.", "The LO–TO splitting is from Born charges and ε∞ found by perturbation theory in our DFT code with r²SCAN.", "The optical frequencies at Γ are without the shift of the longitudinal modes.", "The sums over the modes are given whether or not the crystal survives to each temperature, and leave out anharmonicity and thermal expansion.", "The sums also lack the part of the 4f electrons that are held in the core.", "An instability between the calculated wavevectors could be missed, as could a weak one to a uniform strain.", "The Debye temperature is that of a Debye spectrum with the same mean frequency, and can lie far from the usual one, which rests on the sound waves.", "The dispersion's lines are in the reciprocal axes of the conventional cell, and run from Γ up to the wave that doubles the primitive cell. A point with * is interpolated, which is least sure for the lowest branches, and can make a real mode imaginary. At ζ = 0 the longitudinal modes have their shift for that direction.", "Wavevectors q are in the reciprocal axes of the conventional cell.", "Our tests of these vibrations against measurement had no crystal with a partly filled 4f shell in the core.", "The remaining notes are on the crystal's structure and ground state.", "Tm is calculated as trivalent, with its 4f electrons held in the core, so their moment and levels are left out. Its PAW file is pslibrary's, regenerated with an added f projector that was set by agreement with VASP.", "Tm's empty 4f level may really lie below the conduction band, and narrow the gap.", "The gap in r²SCAN is usually too narrow, unless a real 4f level lies inside it."], "structure": {"cell": {"a": 4.629, "b": 6.806, "c": 9.547, "beta": 97.4}, "sites": [["Na", "2e", 0.1234, 0.25, 0.3499], ["Tm", "2e", 0.1455, 0.25, 0.8215], ["S", "2e", 0.6367, 0.25, 0.0719], ["S", "2e", 0.6604, 0.25, 0.5938], ["O", "2e", 0.3153, 0.25, 0.0606], ["O", "2e", 0.3544, 0.25, 0.625], ["O", "2e", 0.6632, 0.25, 0.4423], ["O", "2e", 0.7056, 0.25, 0.9228], ["O", "4f", 0.1823, 0.5787, 0.3349], ["O", "4f", 0.24, 0.5749, 0.8527]], "relaxed_in": "r²SCAN", "starting_structure": "a calculated one from the Materials Project"}, "values": {"has_imaginary_modes": false, "highest_frequency_cm-1": 1315, "optical_frequencies_at_gamma_cm-1": [55, 70, 85, 85, 93, 107, 115, 128, 128, 130, 130, 132, 148, 150, 156, 158, 170, 171, 173, 183, 186, 209, 209, 214, 224, 228, 237, 240, 247, 263, 272, 308, 311, 405, 407, 409, 426, 470, 490, 512, 521, 578, 596, 596, 596, 597, 599, 606, 618, 661, 662, 681, 694, 1007, 1007, 1014, 1015, 1068, 1069, 1082, 1086, 1088, 1092, 1136, 1146, 1167, 1183, 1238, 1291], "highest_longitudinal_frequency_at_gamma_cm-1": 1315, "frequencies_at_zone_boundary_cm-1": {"q = (0, 0, 1/2)": [32, 35, 44, 55, 57, 80, 88, 104, 114, 115, 122, 132, 134, 135, 136, 147, 152, 153, 160, 162, 173, 174, 182, 190, 214, 215, 216, 221, 226, 238, 239, 253, 282, 289, 308, 311, 405, 406, 412, 425, 470, 490, 512, 521, 579, 593, 596, 597, 600, 602, 613, 613, 663, 667, 693, 694, 1008, 1009, 1014, 1019, 1068, 1069, 1081, 1085, 1092, 1099, 1136, 1148, 1165, 1235, 1240, 1315], "q = (0, 1/2, 0)": [34, 34, 68, 68, 95, 95, 102, 102, 121, 121, 132, 132, 141, 141, 150, 150, 153, 153, 166, 166, 176, 176, 187, 187, 209, 209, 220, 220, 243, 243, 256, 256, 270, 270, 276, 276, 408, 408, 417, 417, 481, 481, 516, 516, 594, 594, 597, 597, 601, 601, 609, 609, 662, 662, 687, 687, 1007, 1007, 1014, 1014, 1073, 1073, 1087, 1087, 1097, 1097, 1138, 1138, 1217, 1217, 1269, 1269], "q = (0, 1/2, 1/2)": [42, 42, 69, 69, 96, 96, 109, 109, 125, 125, 131, 131, 134, 134, 151, 151, 153, 153, 163, 163, 174, 174, 187, 187, 209, 209, 219, 219, 244, 244, 256, 256, 274, 274, 276, 276, 409, 409, 416, 416, 480, 480, 516, 516, 594, 594, 597, 597, 600, 600, 608, 608, 664, 664, 688, 688, 1008, 1008, 1015, 1015, 1070, 1070, 1087, 1087, 1102, 1102, 1135, 1135, 1213, 1213, 1274, 1274], "q = (1/2, 0, 0)": [52, 72, 72, 76, 80, 87, 88, 93, 96, 102, 108, 110, 127, 130, 137, 145, 154, 159, 172, 176, 176, 178, 191, 200, 202, 220, 223, 223, 224, 232, 239, 239, 242, 256, 308, 310, 406, 412, 420, 437, 471, 495, 526, 536, 582, 591, 597, 599, 600, 601, 606, 613, 662, 667, 680, 693, 1004, 1007, 1011, 1012, 1076, 1078, 1082, 1094, 1133, 1139, 1146, 1154, 1168, 1236, 1244, 1246], "q = (1/2, 0, 1/2)": [54, 66, 77, 80, 82, 85, 87, 99, 104, 108, 111, 111, 122, 128, 142, 148, 154, 160, 168, 174, 174, 174, 189, 198, 208, 215, 219, 223, 229, 234, 239, 239, 243, 245, 309, 310, 406, 410, 423, 436, 472, 495, 526, 534, 582, 592, 596, 596, 601, 602, 610, 610, 661, 666, 681, 694, 1004, 1007, 1012, 1012, 1077, 1078, 1084, 1096, 1123, 1141, 1146, 1154, 1191, 1214, 1246, 1250], "q = (1/2, 1/2, 0)": [78, 78, 81, 81, 100, 100, 106, 106, 112, 112, 126, 126, 134, 134, 156, 156, 158, 158, 165, 165, 176, 176, 185, 185, 215, 215, 220, 220, 239, 239, 242, 242, 256, 256, 272, 272, 416, 416, 423, 423, 484, 484, 530, 530, 592, 592, 596, 596, 601, 601, 605, 605, 664, 664, 687, 687, 1006, 1006, 1011, 1011, 1081, 1081, 1088, 1088, 1124, 1124, 1157, 1157, 1214, 1214, 1243, 1243], "q = (1/2, 1/2, 1/2)": [81, 81, 85, 85, 100, 100, 104, 104, 119, 119, 127, 127, 137, 137, 156, 156, 158, 158, 162, 162, 173, 173, 183, 183, 216, 216, 219, 219, 237, 237, 241, 241, 255, 255, 273, 273, 416, 416, 422, 422, 485, 485, 529, 529, 592, 592, 596, 596, 602, 602, 604, 604, 664, 664, 688, 688, 1006, 1006, 1012, 1012, 1081, 1081, 1088, 1088, 1122, 1122, 1162, 1162, 1211, 1211, 1243, 1243]}, "dispersion_cm-1": {"(ζ, 0, 0)": {"ζ = 0": [0, 0, 0, 55, 70, 85, 85, 93, 107, 115, 128, 130, 130, 131, 139, 148, 150, 156, 168, 170, 171, 173, 186, 188, 209, 214, 224, 228, 237, 240, 247, 257, 272, 272, 308, 311, 405, 407, 409, 425, 470, 491, 512, 525, 578, 596, 596, 596, 599, 602, 606, 618, 663, 667, 692, 693, 1007, 1007, 1014, 1015, 1068, 1069, 1082, 1086, 1088, 1136, 1141, 1146, 1167, 1238, 1239, 1292], "ζ = 1/4": [39, 53, 67, 69, 77, 78, 96, 97, 106, 111, 113, 128, 129, 137, 142, 144, 150, 155, 169, 171, 174, 181, 182, 185, 210, 215, 217, 225, 229, 239, 239, 246, 256, 265, 308, 310, 405, 410, 415, 432, 471, 493, 519, 530, 581, 593, 594, 599, 599, 603, 610, 613, 663, 665, 685, 695, 1006, 1007, 1012, 1014, 1072, 1077, 1081, 1090, 1114, 1134, 1146, 1155, 1161, 1235, 1240, 1272], "ζ = 1/2": [52, 72, 72, 76, 80, 87, 88, 93, 96, 102, 108, 110, 127, 130, 137, 145, 154, 159, 172, 176, 176, 178, 191, 200, 202, 220, 223, 223, 224, 232, 239, 239, 242, 256, 308, 310, 406, 412, 420, 437, 471, 495, 526, 536, 582, 591, 597, 599, 600, 601, 606, 613, 662, 667, 680, 693, 1004, 1007, 1011, 1012, 1076, 1078, 1082, 1094, 1133, 1139, 1146, 1154, 1168, 1236, 1244, 1246]}, "(0, ζ, 0)": {"ζ = 0": [0, 0, 0, 55, 70, 85, 86, 93, 107, 115, 128, 128, 130, 131, 132, 148, 150, 156, 158, 170, 172, 173, 183, 209, 209, 211, 214, 228, 237, 240, 247, 250, 263, 272, 311, 320, 405, 407, 409, 426, 470, 490, 512, 521, 586, 596, 596, 597, 599, 601, 606, 618, 661, 663, 681, 693, 1007, 1007, 1014, 1015, 1068, 1082, 1086, 1088, 1092, 1100, 1136, 1167, 1183, 1234, 1239, 1291], "ζ = 1/4*": [17, 36, 46, 70, 87, 89, 93, 98, 112, 116, 130, 130, 134, 137, 138, 149, 152, 157, 166, 166, 172, 174, 179, 202, 208, 215, 221, 227, 228, 241, 250, 250, 264, 269, 299, 305, 406, 409, 410, 423, 473, 487, 513, 519, 589, 596, 596, 597, 599, 604, 605, 615, 661, 663, 683, 691, 1007, 1007, 1014, 1015, 1069, 1079, 1086, 1087, 1093, 1099, 1136, 1151, 1200, 1227, 1251, 1284], "ζ = 1/2": [34, 34, 68, 68, 95, 95, 102, 102, 121, 121, 132, 132, 141, 141, 150, 150, 153, 153, 166, 166, 176, 176, 187, 187, 209, 209, 220, 220, 243, 243, 256, 256, 270, 270, 276, 276, 408, 408, 417, 417, 481, 481, 516, 516, 594, 594, 597, 597, 601, 601, 609, 609, 662, 662, 687, 687, 1007, 1007, 1014, 1014, 1073, 1073, 1087, 1087, 1097, 1097, 1138, 1138, 1217, 1217, 1269, 1269]}, "(0, 0, ζ)": {"ζ = 0": [0, 0, 0, 55, 70, 85, 85, 93, 115, 119, 128, 130, 131, 132, 140, 148, 150, 156, 162, 170, 171, 173, 186, 191, 209, 214, 214, 224, 228, 237, 240, 258, 272, 293, 308, 311, 405, 407, 409, 425, 470, 490, 512, 521, 578, 596, 596, 597, 599, 602, 606, 618, 663, 668, 693, 694, 1007, 1010, 1014, 1019, 1068, 1069, 1082, 1086, 1090, 1099, 1136, 1146, 1167, 1237, 1239, 1315], "ζ = 1/4*": [19, 19, 30, 58, 69, 75, 91, 98, 115, 115, 124, 131, 132, 134, 140, 150, 151, 154, 157, 169, 173, 173, 184, 191, 212, 214, 216, 223, 227, 238, 239, 255, 277, 292, 308, 311, 405, 407, 411, 425, 470, 490, 512, 521, 579, 594, 596, 597, 600, 602, 609, 616, 663, 667, 693, 695, 1008, 1010, 1014, 1019, 1068, 1069, 1081, 1085, 1091, 1099, 1136, 1147, 1166, 1236, 1239, 1315], "ζ = 1/2": [32, 35, 44, 55, 57, 80, 88, 104, 114, 115, 122, 132, 134, 135, 136, 147, 152, 153, 160, 162, 173, 174, 182, 190, 214, 215, 216, 221, 226, 238, 239, 253, 282, 289, 308, 311, 405, 406, 412, 425, 470, 490, 512, 521, 579, 593, 596, 597, 600, 602, 613, 613, 663, 667, 693, 694, 1008, 1009, 1014, 1019, 1068, 1069, 1081, 1085, 1092, 1099, 1136, 1148, 1165, 1235, 1240, 1315]}}, "density_of_states": {"bin_width_cm-1": 100, "percent_of_modes": [9, 24, 15, 1, 8, 9, 10, 0, 0, 0, 12, 6, 4, 0]}, "mean_frequency_cm-1": 486, "mean_frequency_by_element_cm-1": {"Na": 167, "Tm": 131, "S": 697, "O": 517}, "debye_temperature_of_the_mean_frequency_K": 932, "widest_gap_cm-1": 301, "branch_groups": [{"branches": 36, "range_cm-1": [0, 320], "kinetic_energy_percent": {"O": 56, "Na": 17, "Tm": 17, "S": 11}}, {"branches": 4, "range_cm-1": [405, 437], "kinetic_energy_percent": {"O": 100}}, {"branches": 2, "range_cm-1": [470, 495], "kinetic_energy_percent": {"O": 99}}, {"branches": 2, "range_cm-1": [512, 536], "kinetic_energy_percent": {"O": 98}}, {"branches": 8, "range_cm-1": [578, 618], "kinetic_energy_percent": {"O": 77, "S": 23}}, {"branches": 2, "range_cm-1": [660, 669], "kinetic_energy_percent": {"O": 76, "S": 24}}, {"branches": 2, "range_cm-1": [680, 703], "kinetic_energy_percent": {"O": 77, "S": 22}}, {"branches": 4, "range_cm-1": [1004, 1019], "kinetic_energy_percent": {"O": 96}}, {"branches": 12, "range_cm-1": [1068, 1315], "kinetic_energy_percent": {"O": 58, "S": 42}}], "zero_point_energy_meV_per_atom": 90.3, "vibrational_free_energy_meV_per_atom": {"50 K": 90, "100 K": 88, "200 K": 78, "298 K": 62, "600 K": -20, "1000 K": -179}, "vibrational_entropy_J_per_K_mol_atoms": {"50 K": 1.7, "100 K": 5.7, "200 K": 13.0, "298 K": 19.0, "600 K": 32.3, "1000 K": 43.8}, "isochoric_heat_capacity_J_per_K_mol_atoms": {"50 K": 3.5, "100 K": 8.1, "200 K": 13.2, "298 K": 16.4, "600 K": 21.4, "1000 K": 23.5}, "isochoric_specific_heat_at_298_K_J_per_g_K": 0.513, "mean_on_site_force_constant_N_per_m": {"Na": 46, "Tm": 240, "S": 1269, "O": 375}, "rms_displacement_along_one_axis_at_298_K_Å": {"Na": 0.145, "Tm": 0.085, "S": 0.087, "O": 0.115}, "rms_displacement_along_one_axis_at_0_K_Å": {"Na": 0.073, "Tm": 0.033, "S": 0.042, "O": 0.062}, "rms_displacement_by_axis_at_298_K_Å": {"Na": {"a": 0.145, "b": 0.1, "c": 0.182}, "Tm": {"a": 0.088, "b": 0.079, "c": 0.091}, "S": {"a": 0.086, "b": 0.087, "c": 0.09}, "O": {"a": 0.114, "b": 0.117, "c": 0.116}}}, "ground_state": {"method": "r²SCAN", "program": "our DFT code", "energy_above_hull_meV_per_atom": 0, "magnetic_order_without_4f_moments": "none"}, "notes_on_the_results": {"notes": ["The zone's boundary is listed only where a wave doubles the cell. The softest mode there has 56% of its kinetic energy on Tm, 29% on O and 13% on S, and moves the atoms mostly along b.", "The remaining notes are on the crystal's structure and ground state.", "An estimate puts this formula's other structure higher. It rests on a stored DFT result in VASP's r²SCAN, shifted by a fit to the scale of our DFT code's r²SCAN. Only the shift depends on a structure that a learned potential relaxed."]}, "run_times": {"this_property": ["Our DFT code, r²SCAN single point, 45 runs (24 atoms, 32 k-points): 18 to 28 s each on 4 vCPUs (AMD EPYC), summing to 19 min.", "Our DFT code, r²SCAN single point, 218 runs: from 9 s (48 atoms, 16 k-points) to 68 s (96 atoms, 8 k-points) on 16 vCPUs, summing to 92 min.", "Our DFT code, r²SCAN DFPT permittivity and Born charges with their ground state (24 atoms, 30 k-points): 82 s on 16 vCPUs (AMD EPYC).", "phonopy, phonon spectrum and thermal properties from given force constants (24 atoms): 7 s on 4 vCPUs (AMD EPYC).", "phonopy, phonon density of states from given force constants (24 atoms): 4 s on 4 vCPUs (AMD EPYC).", "phonopy, phonon dispersion from given force constants (24 atoms): 2 s on 4 vCPUs (AMD EPYC).", "Together these used 26 vCPU-hours."]}}